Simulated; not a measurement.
{"formula": "Pd7Ge2Te", "space_group": "I4/mmm", "property": "optical response and colour of a metal", "method": {"name": "r²SCAN", "program": "dft", "known_error": "In our tests on 21 metals, its reflectance near 633 nm missed the measured one by 4 percentage points in the median, but by 19 to 28 in copper, TiN and AuAl₂, and in an earlier test by 38 in VN."}, "notes": ["The spectrum is that of independent particles, without local fields or spin–orbit coupling. The free electrons' damping isn't calculated, but taken as 0.1 eV. The transitions between bands are smeared by 0.1 eV, and their lifetimes, which would smooth peaks and dips, are left out.", "A reflectance is a flat surface's at normal incidence, and the colour is that of its mirror reflection in daylight. They and ε are means over polarisations. The film is free-standing and has that mean ε, and the sunlight is AM1.5G. The sphere is far smaller than the wavelength, and a value for a range is a mean over photon energy.", "The lowest plasmon is taken as the first energy at which ε₁ rises through zero with an ε₂ under 2, or under 5 if that zero is sharp. The strongest peak of energy loss can lie far higher. Over 8 eV ε₁ often grazes zero, so the plasmon can be many eV wide, and another zero could have counted. Its energy hasn't been tested against measurement."], "structure": {"cell": {"a": 4.046, "c": 20.213}, "sites": [["Pd", "2a", 0, 0, 0], ["Pd", "4d", 0, 0.5, 0.25], ["Pd", "8g", 0, 0.5, 0.105], ["Ge", "4e", 0, 0, 0.1752], ["Te", "2b", 0, 0, 0.5]], "relaxed_in": "r²SCAN", "starting_structure": "a calculated one from the Alexandria database"}, "values": {"unscreened_plasma_energy_of_free_electrons_eV": 4.84, "least_unscreened_plasma_energy_over_polarisations_eV": 3.92, "polarisation_of_plasmon_and_onset": "across c", "lowest_plasmon_eV": 13.36, "interband_onset_eV": null, "reflectance_percent": {"450 nm": 49, "550 nm": 56, "633 nm": 57, "650 nm": 57}, "permittivity_at_633_nm": {"ε1": -3.5, "ε2": 19}, "interband_ε2": {"0.5 eV": 42, "0.75 eV": 29, "1 eV": 30, "1.25 eV": 25, "1.5 eV": 20, "2 eV": 18, "3 eV": 11, "5 eV": 6.6}, "plasmonic_quality_−ε1/ε2_at_633_nm": 0.19, "colour_CIELAB": {"L*": 79, "a*": -1, "b*": 6, "C*": 6}, "sunlight_absorbed_by_an_opaque_piece_percent": 40, "daylight_through_a_10_nm_film_percent": 27, "width_of_hyperbolic_range_eV": 0.0, "absorption_of_a_small_sphere_in_water_um2_per_um3": {"400 to 700 nm": 19, "700 to 1350 nm": 6.0}, "mean_interband_ε2_from_800_to_2500_nm": 28}, "ground_state": {"method": "r²SCAN", "program": "dft", "energy_above_hull_meV_per_atom": 51, "magnetic_order": "none"}, "notes_on_the_results": {"notes": ["The free electrons' plasma energy is 4.84 eV (5.2 across c and 3.9 along c). The plasmon is given for light polarised across c, where the crystal conducts best. That polarisation's ε₁ first rises through zero at 6.16 eV, but with an ε₂ of 4.6 that is too damped to count as a plasmon. With such a loss a zero counts only if its width is under a fifth of its energy, and this one's width is more than that energy. The lowest zero that is sharp, or has little loss, is the plasmon at 13.36 eV.", "For light polarised across c, the ε₂ of the transitions between bands is already over 1 at 0.3 eV, the lowest energy that is looked at, so no onset is given. A clear window, in which it stays under 1 just above the plasmon, is looked for only where the plasmon lies under 5 eV.", "At 633 nm, depending on the polarisation, it reflects 55% across c and 61% along c, a contrast of 7 points by the unrounded values.", "The absorption of a small sphere of it in water has no strong, clear peak between 0.5 and 5 eV, but rises to 64 μm² per μm³ by 5 eV. The sphere's plasmon needs ε₁ near −3.5 and a small ε₂.", "From 6.17 eV to 7.89 eV, ε₁ is negative for one polarisation and positive for another, and that is the widest of several such stretches. But to count as hyperbolic it has to be larger in size than ε₂ in both, and no such range is 0.05 eV wide. Within that stretch it comes nearest at 7.70 eV, where ε is 0.40 + 3.8i across c and −0.36 + 3.5i along c."]}, "run_times": {"this_property": ["r²SCAN single point with independent-particle optics (10 atoms, 512 k-points, 171 bands, k·p interpolation between the k-points): 2.2 min on 4 vCPUs (AMD EPYC)."]}}